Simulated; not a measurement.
{"formula": "Mg8RhAg2", "space_group": "C2/m", "property": "orbital make-up of the electronic states", "method": {"name": "r²SCAN, with Löwdin's projections of the states", "program": "our DFT code", "known_error": "In our tests on 61 crystals, our DFT code and VASP agreed within 0.05 eV on a centre and 1 point on a share nine times in ten, but another choice of orbitals often changes a share by 10 to 60% of itself, and typically moves a centre by 0.1 eV, or by 0.3 for an early metal's d and 0.7 for a metal's p."}, "notes": ["Our DFT code projects the states on free atoms' orbitals, made orthogonal by Löwdin's method, and our own script averages over energy, so counts and shares are approximate.", "A shell's centre is the mean energy of the middle 80% of its filled states, over all its element's atoms, and its marks are the means around their 10% and 90% points. Its count includes its share of the bonds, so a formally empty shell has one too.", "Energies are from the Fermi level, and states are counted down to −12 eV. A shell may have gaps between its marks, so its centre is a mean and needn't be a level. Weight in a distant band can pull a mark far out, and the centre too.", "Densities of states are of both spins, and are converged to about 5%, except beside narrow peaks and in dips. Those at the Fermi level are averaged over about 0.1 eV, so beside a steep edge they take in its tail."], "caution": "Some of these results are doubtful; see the notes after them.", "structure": {"cell": {"a": 15.001, "b": 4.631, "c": 6.623, "beta": 112.15}, "sites": [["Mg", "4i", 0.1057, 0, 0.426], ["Mg", "4i", 0.1602, 0, 0.9223], ["Mg", "4i", 0.3229, 0, 0.7654], ["Mg", "4i", 0.4785, 0, 0.2186], ["Rh", "2a", 0, 0, 0], ["Ag", "4i", 0.3128, 0, 0.3287]], "relaxed_in": "r²SCAN", "starting_structure": "a calculated one from the Alexandria database"}, "values": {"filled_shells": {"Rh 4d": {"electrons_per_atom": 9.0, "centre_eV": -2.11, "lower_mark_eV": -3.0, "upper_mark_eV": -1.2}, "Ag 4d": {"electrons_per_atom": 9.9, "centre_eV": -5.47, "lower_mark_eV": -5.8, "upper_mark_eV": -5.1}}, "states_at_the_fermi_level_per_eV_per_atom": 0.33, "mean_states_per_eV_per_atom_in_ranges_from_the_fermi_level": {"−1.5 to 0 eV": 0.39, "−0.3 to 0 eV": 0.36, "0 to 0.3 eV": 0.35, "0 to 1.5 eV": 0.31}, "shares_at_the_fermi_level_percent": {"Rh 4d": 11, "Ag 4d": 1, "the rest": 88}, "states_at_the_fermi_level_per_eV_per_atom_of_its_element": {"Rh 4d": 0.4, "Ag 4d": 0.021}}, "ground_state": {"method": "r²SCAN", "program": "our DFT code", "energy_above_hull_meV_per_atom": 40, "magnetic_order": "none"}, "notes_on_the_results": {"notes": ["Within 1.5 eV of the Fermi level the density of states, per eV and atom and averaged over about 0.1 eV, is highest (0.52) at the lower end of that range. Within 1.5 eV of the Fermi level it is lowest (0.27) at the upper end of that range.", "The rest of the states lies in shells that aren't named, such as most elements' outer s, or in no orbital, as between the atoms. At the Fermi level it is so large that the named shells are a poor description. Most metals' empty p shells aren't projected on, so their neighbours' counts and shares take in part of that weight."]}, "run_times": {"this_property": ["Our DFT code, r²SCAN single point with density of states (11 atoms, 384 k-points, 2,475-point k-mesh for the density of states): 56 s on 16 vCPUs (AMD EPYC)."]}}